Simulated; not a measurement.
{"formula": "CsBa2YCl8", "space_group": "P2/m", "property": "Bader charges", "method": {"name": "r²SCAN+rVV10, with Bader's analysis of the density", "program": "our DFT code", "known_error": "In our tests on over 100 crystals, our DFT code's and VASP's mean charges of an element differed by 0.01 e in the median, and by about 0.3 e at most, in perchlorates, where our DFT code's match a calculation with all the electrons."}, "notes": ["A Bader charge is not an oxidation state: in a salt it's usually smaller, and in an alloy it also counts how the atoms share the space.", "Our own script averages the atoms' charges, and gives any maximum of the density on a bond between two like atoms of a non-metal or metalloid to those atoms.", "The remaining notes are on the crystal's structure and ground state.", "The gap of a halide in r²SCAN+rVV10 is typically 25 to 35% too narrow, by our tests."], "caution": "The crystal's structure or ground state is in some doubt; see the notes after the results.", "values": {"mean_charges_e": {"Cs": 0.86, "Ba": 1.64, "Y": 2.21, "Cl": -0.79}, "mean_basin_volumes_Å3": {"Cs": 35.9, "Ba": 27.7, "Y": 14.3, "Cl": 33.1}}, "structure": {"cell": {"a": 7.115, "b": 9.95, "c": 5.541, "beta": 101.39}, "sites": [["Cs", "1a", 0, 0, 0], ["Ba", "2l", 0.5, 0.2516, 0.5], ["Y", "1b", 0, 0.5, 0], ["Cl", "2m", 0.2741, 0, 0.5669], ["Cl", "2n", 0.2214, 0.5, 0.4463], ["Cl", "4o", 0.2432, 0.2997, 0.9526]], "relaxed_in": "r²SCAN+rVV10", "starting_structure": "a calculated one from the Alexandria database"}, "ground_state": {"method": "r²SCAN+rVV10", "program": "our DFT code", "energy_above_hull_meV_per_atom": 90, "magnetic_order": "none"}, "notes_on_the_results": {"notes": ["The basins leave out 4% of the cell, where the density is under 0.001 electrons per bohr³.", "The remaining notes are on the crystal's structure and ground state.", "The crystal's relaxation moved far from the starting structure."]}, "run_times": {"this_property": ["Our DFT code, r²SCAN+rVV10 single point with Bader charges (12 atoms, 120 k-points): 15 s on 16 vCPUs (Intel Xeon)."]}}